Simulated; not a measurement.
{"formula": "Sb5O7I", "space_group": "P2_1/c", "property": "relaxed structure and ground state", "method": {"name": "AM05", "program": "VASP 6.6.1", "in_general": "The crystal is relaxed with density functional theory in VASP, a plane-wave PAW code, using AM05, a GGA functional, with spin. DFT starts from a learned potential's guess (PET-MAD or PET-OMat) where that lies near the starting structure, and from the starting structure too where the guess goes far. A few collinear magnetic orders are tried wherever a moment survives, and the relaxation keeps the starting symmetry unless such an order lowers it. All this is at 0 K, for perfectly ordered crystals, without zero-point energy, spin–orbit coupling, a Hubbard U or long-range dispersion forces. VASP gives the energies, forces and stresses, and our own optimiser moves the atoms and the cell, with the stress corrected for the finite cutoff.", "caveats": ["Spin–orbit coupling, which is left out, may narrow this gap. In our tests on 207 iodides, pooled over methods from PBE and r²SCAN to hybrids and G₀W₀, it took 0.2 eV off the gap in the median, and up to 0.5."]}, "structure": {"cell": {"a": 6.885, "b": 12.981, "c": 13.589, "beta": 121.65}, "sites": [["Sb", "4e", 0.068, 0.2334, 0.1149], ["Sb", "4e", 0.3559, 0.2399, 0.4532], ["Sb", "4e", 0.3055, 0.559, 0.0617], ["Sb", "4e", 0.3079, 0.5502, 0.5511], ["Sb", "4e", 0.3237, 0.7446, 0.2348], ["O", "4e", -0.011, 0.6044, 0.4749], ["O", "4e", 0.0864, 0.6792, 0.0276], ["O", "4e", 0.3599, 0.2501, 0.6054], ["O", "4e", 0.3653, 0.6739, 0.4772], ["O", "4e", 0.4161, 0.6251, 0.6966], ["O", "4e", 0.4589, 0.6151, -0.0173], ["O", "4e", 0.4883, 0.1531, 0.3027], ["I", "4e", 0.0618, 0.0009, 0.7296]], "relaxed_in": "AM05", "starting_structure": "a measured one from the Crystallography Open Database", "before_relaxation": {"space_group": "P2_1/c", "cell": {"a": 6.772, "b": 12.726, "c": 13.392, "beta": 120.1}, "sites": [["Sb", "4e", 0.0404, 0.2379, 0.0939], ["Sb", "4e", 0.3243, 0.2419, 0.4316], ["Sb", "4e", 0.3278, 0.5523, 0.0819], ["Sb", "4e", 0.3326, 0.5504, 0.5758], ["Sb", "4e", 0.3494, 0.7447, 0.2619], ["O", "4e", 0.0258, 0.6164, 0.5074], ["O", "4e", 0.0916, 0.6661, 0.0389], ["O", "4e", 0.3351, 0.2486, 0.5853], ["O", "4e", 0.4076, 0.6659, 0.4989], ["O", "4e", 0.4617, 0.6346, 0.7175], ["O", "4e", 0.4736, 0.62, 0.0048], ["O", "4e", 0.4847, 0.141, 0.2787], ["I", "4e", 0.0305, 0.0048, 0.746]]}}, "values": {"volume_Å3_per_atom": 19.88, "density_g_per_cm3": 5.45, "band_gap_eV": 2.58, "least_direct_gap_eV": 2.67, "magnetic_order": "none"}, "measured": ["Measured at an unlisted temperature: a = 6.772 Å, b = 12.726 Å, c = 13.392 Å and β = 120.10° (Krämer, Acta Crystallographica B 31, 234, 1975; COD 2106366). The relaxed volume is 3.5% larger. In the measured cell, the relaxed fractional coordinates put the farthest atom 0.41 Å from its measured place."], "notes_on_the_results": {"notes": ["Relaxed Sb₅O₇I: space group P2_1/c, 52 atoms in the primitive cell, 19.88 Å³ per atom, 5.45 g/cm³", "Neighbours: Sb1 has 5 O (3 at 1.99 to 2.09 and 2 at 2.67 to 2.87 Å), 9 Sb at 3.36 to 4.31 Å and 2 I at 3.79 and 4.06 Å [3 more O at 3.61 to 4.02 Å]. Sb2 has 4 O (3 at 1.96 to 2.06 and 1 at 2.87 Å), 6 Sb at 3.39 to 3.98 Å and 1 I at 4.09 Å [4 more O at 3.29 to 3.79 Å]. Sb3 has 3 O (1 at 2.00, 1 at 2.04 and 1 at 2.05 Å), 2 Sb at 3.32 and 3.39 Å and 2 I at 3.48 and 3.56 Å [1 more O at 3.02 Å]. Sb4 has 4 O (3 at 1.97 to 2.04 and 1 at 2.75 Å), 4 Sb at 3.36 to 3.80 Å and 2 I at 3.81 and 3.82 Å [2 more O at 3.78 to 3.82 Å]. Sb5 has 4 O (3 at 1.97 to 2.12 and 1 at 2.55 Å), 4 Sb (1 at 3.32, 1 at 3.57 and 2 at 3.61 Å) and 1 I at 3.64 Å [3 more O at 3.28 to 3.62 Å]. O1 and O4 have 3 Sb (2 at 1.98 to 2.04 and 1 at 2.67 to 2.75 Å, the nearest two 115 to 127° apart). O2 has 3 Sb (1 at 2.00, 1 at 2.05 and 1 at 2.55 Å, the nearest two 127° apart). O3 has 3 Sb (1 at 2.06, 1 at 2.09 and 1 at 2.12 Å). O5 and O6 have 2 Sb at 1.96 to 2.00 Å (118 to 133° apart). O7 has 4 Sb (1 at 2.01, 1 at 2.04 and 2 at 2.87 Å, the nearest two 110° apart). I has 8 Sb at 3.48 to 4.09 Å.", "The strongest bonds, judged by their lengths, began as layers and now form a three-dimensional network. A bond that joins them, Sb–I, has shortened from 3.85 to 3.48 Å.", "DFT ends in this structure from a learned potential's guess, which lay near the starting structure.", "Elemental O couldn't be calculated in AM05, so there is no formation energy.", "Magnetism: no moments survive from a start with parallel spins.", "Band gap (AM05): 2.58 eV, indirect, from a point near k = (0.08, 0, 0.31) to Γ. At their nearest, the two edges' k-points lie 0.23 Å⁻¹ apart. The least direct gap is 2.67 eV, at a point near k = (0, 0, 0.17). Spin–orbit coupling, which is left out, may narrow this gap. In our tests on 207 iodides, pooled over methods from PBE and r²SCAN to hybrids and G₀W₀, it took 0.2 eV off the gap in the median, and up to 0.5. Here k is in the reciprocal axes of the conventional cell."]}, "run_times": {"this_calculation": ["The learned potential PET-MAD, first guess at the structure, which DFT may not use (52 atoms): 21 s on 4 vCPUs (AMD EPYC).", "VASP, AM05 single point (52 atoms, 6 k-points, spin-polarised, light settings): 10 min on 32 vCPUs (AMD EPYC).", "The learned potential PET-OMat, finite-difference Hessian to precondition DFT's relaxation, 2 runs (52 atoms): 19 to 20 s each on 4 vCPUs (AMD EPYC).", "VASP, AM05 relaxation, 2 runs (52 atoms): 69 min (6 k-points, 10 steps) and 2.9 h (24 k-points, 8 steps) on 32 vCPUs (AMD EPYC).", "VASP, AM05 single point with band energies (52 atoms, 8 k-points, bands at 108 k-points): 2.4 h on 32 vCPUs (AMD EPYC).", "Together these used 212 vCPU-hours."]}}